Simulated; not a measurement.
{"formula": "Cu2SF", "space_group": "Imma", "property": "magnetic ground state among collinear orders", "method": {"name": "r²SCAN", "program": "dft", "known_error": "On metals with no moment on V to Ni or in an f shell in our tests, it told rightly whether a magnet has a net moment or is an antiferromagnet in 4 of 7, gave moments to 7 of 18 that have no magnetic order, and made weak magnets' moments several times too large. Its competing phases and elements may have used any of our builds. Put on one zero, their energies agreed within 0.13 meV per atom in nine of ten, but about one magnetic run in fifty ended in another state."}, "structure": {"cell": {"a": 3.981, "b": 4.771, "c": 11.691}, "sites": [["Cu", "4e", 0, 0.25, 0.1004], ["Cu", "4e", 0, 0.25, 0.6902], ["S", "4e", 0, 0.25, 0.8926], ["F", "4e", 0, 0.25, 0.354]], "relaxed_in": "r²SCAN", "starting_structure": "a calculated one from the Alexandria database"}, "values": {"magnetic_order": "none", "kind_of_order_is_decided_in_this_method": true, "net_moment_μB_per_formula_unit": 0.0}, "ground_state": {"method": "r²SCAN", "program": "dft", "energy_above_hull_meV_per_atom": 81}, "notes_on_the_results": {"notes": ["No lower state came from starting with parallel or opposed spins."]}}